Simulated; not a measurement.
{"formula": "La2Ni4InSb3", "space_group": "P-4m2", "property": "plasma frequency and Fermi velocity", "method": {"name": "r²SCAN", "program": "The DFT code and BoltzTraP2 26.3.1", "known_error": "In our tests on 28 metals, its plasma frequencies missed the measured ones by 13% in the median and were mostly too high, most of all in the magnets Fe and FeSn, at 1.7 and 2.6 times the measured."}, "notes": ["BoltzTraP2 interpolated the bands from 252 irreducible k-points. The sums over the Fermi surface are at 300 K, without spin–orbit coupling. The plasma frequency is Drude's, unscreened. All electrons are taken to have one mean free path λ, which isn't calculated. Correlations that make electrons heavier are left out."], "values": {"plasma_frequency_eV": 3.96, "rms_fermi_velocity_1e5_m_per_s": 4.92, "resistivity_times_mean_free_path_1e-16_ohm_m2": 16.5, "lowest_plasma_frequency_eV": 3.27, "highest_plasma_frequency_eV": 4.26, "resistivity_times_mean_free_path_along_best_axis_1e-16_ohm_m2": 14.2, "resistivity_times_mean_free_path_along_worst_axis_1e-16_ohm_m2": 24.9}, "structure": {"cell": {"a": 4.422, "c": 10.271}, "sites": [["La", "2g", 0, 0.5, 0.2379], ["Ni", "1a", 0, 0, 0], ["Ni", "1b", 0.5, 0.5, 0], ["Ni", "2g", 0, 0.5, 0.6293], ["In", "1c", 0.5, 0.5, 0.5], ["Sb", "1d", 0, 0, 0.5], ["Sb", "2g", 0, 0.5, 0.874]], "relaxed_in": "r²SCAN", "starting_structure": "a calculated one from the Alexandria database"}, "ground_state": {"method": "r²SCAN", "program": "dft", "energy_above_hull_meV_per_atom": 8, "magnetic_order": "none"}, "notes_on_the_results": {"notes": ["The plasma frequency is 4.26 eV in the ab plane and 3.27 along c, with a root mean square of 3.96. On their own k-mesh, these sums have 0.50 states per eV and atom at the Fermi level.", "The resistivity times λ is 14.2 × 10⁻¹⁶ Ω m² in the ab plane and 24.9 along c, with a harmonic mean of 16.5."]}, "run_times": {"this_property": ["r²SCAN single point with band energies (10 atoms, 256 k-points, bands at 50 k-points): 36 s on 4 vCPUs (AMD EPYC).", "r²SCAN single point with band energies, 4 runs (10 atoms, 256 k-points): from 12 s (bands at 115 k-points) to 30 s (bands at 320 k-points) on 16 vCPUs (AMD EPYC), summing to 93 s.", "BoltzTraP2, band interpolation and Boltzmann transport, 3 runs (10 atoms, 6 bands): from 5 s (50 irreducible k-points) to 7 s (252 irreducible k-points) on 4 vCPUs (AMD EPYC), summing to 18 s.", "Together these used 28 vCPU-minutes."]}}